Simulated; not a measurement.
{"formula": "Mg3TiPt4", "space_group": "P4/mmm", "property": "optical response and colour of a metal", "method": {"name": "r²SCAN", "program": "dft", "known_error": "In our tests on 21 metals, its reflectance near 633 nm missed the measured one by 4 percentage points in the median, but by 19 to 28 in copper, TiN and AuAl₂, and in an earlier test by 38 in VN."}, "notes": ["The spectrum is that of independent particles, without local fields or spin–orbit coupling. The free electrons' damping isn't calculated, but taken as 0.1 eV. The transitions between bands are smeared by 0.1 eV, and their lifetimes, which would smooth peaks and dips, are left out.", "A reflectance is a flat surface's at normal incidence, and the colour is that of its mirror reflection in daylight. They and ε are means over polarisations. The film is free-standing and has that mean ε, and the sunlight is AM1.5G. The sphere is far smaller than the wavelength, and a value for a range is a mean over photon energy.", "These are the figures of the magnetic order that is given, and can change much with that order. The plasma energy and colour can be far off if the moments are false.", "The lowest plasmon is taken as the first energy at which ε₁ rises through zero with an ε₂ under 2, or under 5 if that zero is sharp. The strongest peak of energy loss can lie far higher. Over 8 eV ε₁ often grazes zero, so the plasmon can be many eV wide, and another zero could have counted. Its energy hasn't been tested against measurement.", "The remaining notes are on the crystal's structure and ground state.", "r²SCAN can give a metal moments that are too large, or that the real one lacks, and can choose the wrong order."], "caution": "The crystal's structure or ground state is in some doubt; see the notes after the results.", "values": {"unscreened_plasma_energy_of_free_electrons_eV": 5.36, "least_unscreened_plasma_energy_over_polarisations_eV": 4.74, "polarisation_of_plasmon_and_onset": "along c", "lowest_plasmon_eV": 15.94, "interband_onset_eV": null, "reflectance_percent": {"450 nm": 57, "550 nm": 59, "633 nm": 64, "650 nm": 65}, "permittivity_at_633_nm": {"ε1": -8.7, "ε2": 17}, "interband_ε2": {"0.5 eV": 59, "0.75 eV": 52, "1 eV": 51, "1.25 eV": 37, "1.5 eV": 24, "2 eV": 16, "3 eV": 12, "5 eV": 7.8}, "plasmonic_quality_−ε1/ε2_at_633_nm": 0.52, "colour_CIELAB": {"L*": 82, "a*": 3, "b*": 3, "C*": 4}, "sunlight_absorbed_by_an_opaque_piece_percent": 33, "daylight_through_a_10_nm_film_percent": 27, "width_of_hyperbolic_range_eV": 0.0, "absorption_of_a_small_sphere_in_water_um2_per_um3": {"400 to 700 nm": 19, "700 to 1350 nm": 3.7}, "mean_interband_ε2_from_800_to_2500_nm": 44}, "structure": {"cell": {"a": 2.944, "c": 14.304}, "sites": [["Mg", "1a", 0, 0, 0], ["Mg", "2g", 0, 0, 0.2461], ["Ti", "1b", 0, 0, 0.5], ["Pt", "2h", 0.5, 0.5, 0.1236], ["Pt", "2h", 0.5, 0.5, 0.3774]], "relaxed_in": "r²SCAN", "starting_structure": "a calculated one from the Alexandria database"}, "ground_state": {"method": "r²SCAN", "program": "dft", "energy_above_hull_meV_per_atom": 10, "magnetic_order": "ferromagnetic", "kind_of_order_is_decided_in_this_method": false}, "notes_on_the_results": {"notes": ["The DFT code found the electrons' ground state again for the spectrum, with its own PAW datasets, at the structure that an earlier build had relaxed. The spectrum's ε₁ includes, at each photon energy, the part from the empty bands above those that are summed, and from the atoms' cores where their datasets allow that.", "The free electrons' plasma energy is 5.36 eV (4.7 across c and 6.4 along c). The plasmon is given for light polarised along c, where the crystal conducts best. That polarisation's ε₁ first rises through zero at 3.86 eV, but with an ε₂ of 6.0 that is too damped to count as a plasmon. The lowest zero that is sharp, or has little loss, is the plasmon at 15.94 eV.", "For light polarised along c, the ε₂ of the transitions between bands is already over 1 at 0.3 eV, the lowest energy that is looked at, so no onset is given. A clear window, in which it stays under 1 just above the plasmon, is looked for only where the plasmon lies under 5 eV.", "At 633 nm, by axis, ε is −5.9 + 19i across c and −14 + 12i along c. Depending on the polarisation, it reflects 60% across c and 73% along c, a contrast of 14 points by the unrounded values.", "The absorption of a small sphere of it in water has no strong, clear peak between 0.5 and 5 eV, but rises to 67 μm² per μm³ by 5 eV. The sphere's plasmon needs ε₁ near −3.5 and a small ε₂.", "From 3.87 eV to 4.92 eV, ε₁ is negative for one polarisation and positive for another. But to count as hyperbolic it has to be larger in size than ε₂ in both, and no such range is 0.05 eV wide. Within that stretch it comes nearest at 4.24 eV, where ε is −2.4 + 7.8i across c and 1.9 + 6.0i along c.", "The remaining notes are on the crystal's structure and ground state.", "The magnetic order is undecided, since the lowest states are too close to rank with confidence."]}, "run_times": {"this_property": ["r²SCAN single point with independent-particle optics (8 atoms, 784 k-points, 65 empty bands, k·p interpolation between the k-points, spin-polarised): 2.7 min on 16 vCPUs (Intel Xeon)."]}}